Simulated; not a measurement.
{"material": "amorphous Al₂O₃", "defect": "interstitial Au", "method": "These results are calculated by density functional theory, in the hybrid HSE06 unless a key names another functional. The film is modelled by 6 periodic cells, with no surface, which were chosen from 8 for a low energy and a wide gap. First the learned potential PET-MAD-S 1.6 quenched them from the melt at about 60 K/ps, with springs to keep hot anions from pairing. r²SCAN then aged each by keeping whichever of over 100 local disturbances lowered it, and r²SCAN+rVV10 relaxed it to zero stress. Plain r²SCAN then relaxed its atoms once more. Each site is a random hollow of a cell. The film only relaxes about the defect, and isn't melted or annealed with it, so an impurity that was there during growth may be bonded otherwise. The search can move the defect by a bond or more, and to another place at each charge. Our plane-wave PAW DFT code relaxed each charge at fixed volume and spin, first in r²SCAN (500 eV) from distorted starts and from the neighbouring charges' structures, and then in HSE06 (450 eV) from the best of those, at the k-point (¼, ¼, ¼), with Γ too for the band edges. Spin–orbit coupling and zero-point motion are left out. Charged cells have Kumagai and Oba's correction, and vertical levels that of Gake et al., both in our own code, with the film's dielectric constants from perturbation theory in r²SCAN, at Γ in one to three of its cells.", "known_error": "In our tests, mostly on vacancies, H and main-group guests in oxides and nitrides, a site's thermodynamic level in HSE06 moved by 0.05 eV in VASP at the same structures (root mean square), by 0.2 in a cell four times as large, and by 0.2 with 60% more starts, which moved a mean of six sites by 0.1. Most hardly moved, and a few by 1 eV or more. Those starts moved HSE06's vertical levels by 0.4 eV, and formation energies in both HSE06 and r²SCAN by 0.2, apart from two sites in Si₃N₄. Where we compared them, HSE06's gaps of such cells lay from about 1.5 eV under measured ones (SiO₂ and AlN) to about 1 over (Nb₂O₅), so whether a level near an edge is in a real film's gap isn't settled.", "check_against_measurements": "In HSE06, eleven vertical levels in amorphous oxides were 0.9 eV from measured absorption, photoemission and detrapping energies (root mean square), which misses our bar of 0.6, though an absorption also has the attraction that these leave out. The error in a change was 1.2 eV, against 2.1 for predicting none. HSE06's thermodynamic levels in two silicate glasses failed against redox potentials in melts: under 80% of pairs were in order, and changes were worse than predicting none. A melt compensates each charge and these cells don't, and the errors follow the defect's charge, by about 1 eV for each unit.", "definitions": "A level is the Fermi level at which two relaxed charges are equal in energy, whatever barrier lies between them. A vertical level keeps the atoms of its first charge, and has no attraction between electron and hole. Each method's edges are its own highest filled and lowest empty levels of the same cell with nothing added. They can be tail states, and they and the film's own traps can lie on the miscoordinated atoms that a fast quench leaves. U is the level at which a charge gains an electron less that at which it loses one. It is given only at sites where every carrier is on or beside the defect, and the spin on the Au changes in both steps with no bond between anions made or broken, so its mean needn't be the difference of the mean levels. A carrier counts as spread if under about half of it lies in a sphere of 15 atoms' volume. So small a cell can't hold a shallow, hydrogen-like state. A state with no unpaired electron is spin-restricted. Each method has its own state of each charge, which is the lowest that it found, except that one with a spread carrier has to be 0.7 eV lower to count, and one with a carrier trapped elsewhere 0.5 eV. Charges that weren't tried can be lower, as the film itself can trap further carriers. A bond is any contact within 0.45 Å of the covalent radii's sum that no third atom bridges at over 80°. Formation energies have the Fermi level at the method's own valence edge, and exchange atoms with fcc Au. They leave out what the glass itself gained, where undoing the defect shows a gain. If the Au held all the change, its formal valence would be the charge. An atom's spin or share is that in its Voronoi cell.", "charges_tried": ["+3", "+2", "+1", "0", "−1"], "site": "5 of 6", "place_angstrom": [10.56, 10.32, 3.49], "the_host_cells_atoms_by_number_of_bonds_in_r2scan": {"Al": {"4": 24, "5": 18, "6": 2}, "O": {"2": 4, "3": 58, "4": 4}}, "structure_before_relaxing_made_from_the_r2scan_host": {"lattice_angstrom": [[10.76, 0.053, -0.124], [0.053, 10.451, 0.085], [-0.123, 0.085, 10.452]], "positions_angstrom": {"Al1": [5.57, 2.21, 2.63], "Al2": [6.56, 7.58, 10.44], "Al3": [8.26, 2.24, 7.97], "Al4": [1.29, 0.27, 4.81], "Al5": [3.82, 8.8, 1.04], "Al6": [1.55, 2.89, 6.32], "Al7": [9.18, 9.46, 0.87], "Al8": [4.74, 8.93, 8.48], "Al9": [1.46, 7.59, 5.53], "Al10": [5.71, 5.03, 8.74], "Al11": [4.79, 2.95, 6.31], "Al12": [0.52, 2.79, 3.82], "Al13": [7.01, 4.79, 1.19], "Al14": [9.42, 7.19, 7.05], "Al15": [5.37, 8.27, 4.06], "Al16": [2.75, 3.85, 2.06], "Al17": [10.48, 10.25, 8.64], "Al18": [10.44, 5.08, 5.86], "Al19": [2.83, 6.94, 2.74], "Al20": [4.54, 10.47, 5.92], "Al21": [7.46, 10.22, 8.78], "Al22": [10.41, 4.63, 1.31], "Al23": [8.62, 9.51, 6.16], "Al24": [3.4, 6.16, 10.21], "Al25": [3.14, 4.82, 4.74], "Al26": [3.12, 3.59, 9.37], "Al27": [5.78, 2.25, 10.0], "Al28": [2.93, 1.21, 8.31], "Al29": [8.92, 5.18, 9.27], "Al30": [6.13, 7.31, 6.44], "Al31": [8.54, 0.95, 3.16], "Al32": [6.01, 5.14, 3.85], "Al33": [3.06, 6.56, 7.48], "Al34": [6.32, 10.14, 1.97], "Al35": [1.05, 0.19, 1.58], "Al36": [1.97, 8.87, 8.66], "Al37": [7.49, 4.44, 6.65], "Al38": [0.41, 7.01, 9.93], "Al39": [7.26, 1.35, 5.45], "Al40": [3.32, 0.72, 3.01], "Al41": [8.61, 3.69, 3.66], "Al42": [7.81, 7.52, 2.64], "Al43": [0.09, 2.44, 9.64], "Al44": [0.0, 8.19, 3.4], "O45": [5.49, 1.46, 5.67], "O46": [1.37, 1.04, 3.14], "O47": [6.76, 8.82, 3.2], "O48": [6.01, 1.39, 1.1], "O49": [0.59, 1.65, 5.54], "O50": [2.71, 6.13, 5.79], "O51": [1.42, 7.17, 3.69], "O52": [3.29, 5.27, 3.04], "O53": [8.05, 2.66, 6.27], "O54": [7.42, 4.56, 4.71], "O55": [8.45, 0.11, 4.7], "O56": [7.04, 1.45, 9.08], "O57": [8.14, 3.91, 8.41], "O58": [0.55, 8.76, 9.71], "O59": [2.18, 8.19, 7.05], "O60": [5.66, 6.67, 4.78], "O61": [8.12, 8.06, 0.96], "O62": [2.06, 6.72, 9.09], "O63": [5.58, 8.93, 0.88], "O64": [3.78, 5.03, 8.49], "O65": [10.69, 9.37, 1.88], "O66": [9.83, 6.63, 8.74], "O67": [9.94, 9.14, 7.24], "O68": [5.09, 0.41, 3.1], "O69": [5.96, 3.98, 10.24], "O70": [1.73, 2.61, 9.02], "O71": [7.2, 2.04, 3.66], "O72": [0.63, 9.15, 4.82], "O73": [3.06, 0.19, 4.79], "O74": [4.6, 7.49, 7.51], "O75": [3.69, 2.42, 2.53], "O76": [8.96, 9.92, 9.63], "O77": [0.31, 1.04, 0.32], "O78": [3.44, 9.02, 9.66], "O79": [9.87, 1.58, 8.32], "O80": [6.56, 5.89, 7.41], "O81": [1.49, 0.12, 8.21], "O82": [6.68, 6.2, 2.35], "O83": [2.82, 10.17, 1.64], "O84": [3.09, 4.43, 0.42], "O85": [3.17, 2.38, 6.88], "O86": [5.46, 9.03, 5.64], "O87": [3.96, 8.22, 3.06], "O88": [7.87, 7.94, 6.38], "O89": [8.11, 0.08, 1.75], "O90": [8.69, 4.37, 1.95], "O91": [10.12, 4.03, 10.1], "O92": [0.2, 6.18, 1.0], "O93": [7.58, 5.92, 10.23], "O94": [5.14, 6.53, 10.01], "O95": [4.21, 10.43, 7.67], "O96": [2.98, 7.2, 1.03], "O97": [8.94, 5.47, 6.64], "O98": [10.19, 4.22, 4.36], "O99": [4.72, 4.14, 5.0], "O100": [0.75, 4.2, 7.04], "O101": [7.59, 0.22, 7.0], "O102": [0.03, 6.78, 6.06], "O103": [9.26, 7.51, 3.5], "O104": [5.93, 3.94, 2.46], "O105": [5.82, 3.59, 7.51], "O106": [4.11, 2.1, 9.4], "O107": [0.99, 3.67, 2.22], "O108": [6.44, 8.82, 8.99], "O109": [2.01, 3.51, 4.68], "O110": [9.7, 2.19, 3.15], "Au111": [10.56, 10.32, 3.49]}}, "gap_in_hse06_ev": 5.31, "gap_in_r2scan_ev": 4.22, "levels": [{"charges": "+3/+2", "above_valence_edge_in_hse06_ev": 0.91, "below_conduction_edge_in_hse06_ev": 4.4, "above_valence_edge_in_r2scan_ev": 0.1}, {"charges": "+2/+1", "above_valence_edge_in_hse06_ev": 0.5, "below_conduction_edge_in_hse06_ev": 4.81, "above_valence_edge_in_r2scan_ev": -0.19}, {"charges": "+1/0", "above_valence_edge_in_hse06_ev": 3.43, "below_conduction_edge_in_hse06_ev": 1.88, "above_valence_edge_in_r2scan_ev": 2.41}, {"charges": "0/−1", "above_valence_edge_in_hse06_ev": 3.17, "below_conduction_edge_in_hse06_ev": 2.14, "above_valence_edge_in_r2scan_ev": 2.21}, {"charges": "+3/+1", "above_valence_edge_in_hse06_ev": 0.7, "below_conduction_edge_in_hse06_ev": 4.61, "above_valence_edge_in_r2scan_ev": -0.05}, {"charges": "+1/−1", "above_valence_edge_in_hse06_ev": 3.3, "below_conduction_edge_in_hse06_ev": 2.01, "above_valence_edge_in_r2scan_ev": 2.31}], "vertical_levels": [{"from_charge": "+3", "to_charge": "+2", "above_valence_edge_in_hse06_ev": 2.53, "below_conduction_edge_in_hse06_ev": 2.78}, {"from_charge": "+2", "to_charge": "+3", "above_valence_edge_in_hse06_ev": -0.59, "below_conduction_edge_in_hse06_ev": 5.9, "notes_on_hse06": ["Here it lies within the valence band."]}, {"from_charge": "+2", "to_charge": "+1", "above_valence_edge_in_hse06_ev": 3.29, "below_conduction_edge_in_hse06_ev": 2.02}, {"from_charge": "+1", "to_charge": "+2", "above_valence_edge_in_hse06_ev": -0.87, "below_conduction_edge_in_hse06_ev": 6.18, "notes_on_hse06": ["Here it lies within the valence band."]}, {"from_charge": "+1", "to_charge": "0", "above_valence_edge_in_hse06_ev": 4.93, "below_conduction_edge_in_hse06_ev": 0.38}, {"from_charge": "0", "to_charge": "+1", "above_valence_edge_in_hse06_ev": 1.83, "below_conduction_edge_in_hse06_ev": 3.48}, {"from_charge": "0", "to_charge": "−1", "above_valence_edge_in_hse06_ev": 4.75, "below_conduction_edge_in_hse06_ev": 0.56}, {"from_charge": "−1", "to_charge": "0", "above_valence_edge_in_hse06_ev": 1.59, "below_conduction_edge_in_hse06_ev": 3.72}], "u_by_charge_in_hse06_ev": {"+2": -0.41, "+1": 2.94, "0": -0.27}, "states_in_hse06": [{"charge": "+3", "unpaired_electrons": 0, "carriers": "on or beside the defect", "lowest_of_the_charges_tried_at_fermi_levels": "below 0.70 eV", "formation_energy_in_r2scan_ev": 1.85, "correction_included_in_hse06_ev": 2.97, "bonds_of_the_added_Au": "O at 1.93, O at 1.96, O at 2.04, O at 2.04 Å", "unpaired_electrons_tried_in_either_method": [0, 2], "starts": {"HSE06": 1, "r²SCAN": 19}, "largest_force_ev_per_angstrom": 0.025, "relaxed_positions_of_atoms_that_moved_over_0.15_angstrom": {"Al5": [3.97, 8.75, 1.07], "Al10": [5.61, 4.69, 8.4], "Al11": [4.68, 2.74, 6.32], "Al13": [6.2, 5.1, 0.93], "Al15": [5.85, 8.11, 3.92], "Al18": [10.6, 5.16, 5.94], "Al19": [3.24, 6.96, 2.9], "Al20": [4.48, 10.26, 5.85], "Al22": [10.56, 4.69, 1.29], "Al23": [8.45, 9.51, 6.38], "Al24": [3.31, 6.24, 10.37], "Al27": [5.67, 2.3, 9.75], "Al29": [8.74, 5.16, 9.36], "Al31": [8.49, 1.15, 3.16], "Al34": [6.36, 10.46, 1.68], "Al37": [7.67, 4.47, 6.45], "Al39": [7.09, 1.36, 5.44], "Al41": [8.89, 4.04, 3.61], "Al42": [8.27, 6.78, 2.36], "Al44": [0.55, 7.52, 2.35], "O45": [5.34, 1.3, 5.58], "O47": [7.6, 8.21, 3.49], "O48": [6.04, 1.62, 0.97], "O49": [0.56, 1.68, 5.39], "O51": [1.74, 7.39, 3.66], "O52": [3.45, 5.25, 3.12], "O54": [7.55, 4.61, 4.57], "O57": [7.98, 3.96, 8.37], "O61": [8.3, 7.92, 0.96], "O63": [5.77, 9.04, 0.88], "O65": [10.82, 9.21, 1.68], "O67": [9.82, 9.15, 7.36], "O68": [5.18, 0.35, 2.93], "O69": [5.66, 4.04, 10.08], "O71": [7.04, 1.95, 3.69], "O72": [0.48, 9.2, 4.89], "O73": [3.03, 0.01, 4.66], "O77": [0.29, 0.93, 0.21], "O80": [6.4, 5.56, 7.11], "O85": [3.06, 2.25, 6.85], "O86": [5.58, 8.94, 5.49], "O87": [4.44, 8.19, 2.89], "O88": [7.8, 7.87, 6.53], "O90": [9.04, 5.05, 2.14], "O92": [0.36, 6.32, 1.03], "O93": [7.39, 5.93, 10.24], "O94": [5.04, 6.6, 10.59], "O96": [2.84, 7.27, 1.21], "O98": [10.4, 4.3, 4.44], "O99": [4.8, 4.04, 5.11], "O101": [7.43, 0.26, 7.02], "O103": [9.86, 7.19, 3.2], "O104": [5.81, 3.99, 2.36], "O105": [5.57, 3.06, 7.75], "O106": [3.94, 2.0, 9.51], "O110": [9.6, 2.45, 3.05], "Au111": [9.36, 8.83, 4.1]}}, {"charge": "+2", "unpaired_electrons": 1, "carriers": "on or beside the defect", "formation_energy_in_r2scan_ev": 1.95, "correction_included_in_hse06_ev": 1.52, "bonds_of_the_added_Au": "O at 2.08, O at 2.08, O at 2.09, O at 2.26, Al at 2.51 Å", "atoms_with_most_spin": [{"atom": "Au111", "spin": 0.49}, {"atom": "O103", "spin": 0.21, "from_the_added_atom_angstrom": 2.1, "bonds": "Al at 1.74, Al at 1.79, Au at 2.08 Å"}, {"atom": "O47", "spin": 0.1, "from_the_added_atom_angstrom": 2.1, "bonds": "Al at 1.77, Al at 1.89, Au at 2.08 Å"}], "unpaired_electrons_tried_in_either_method": [1], "starts": {"HSE06": 2, "r²SCAN": 17}, "largest_force_ev_per_angstrom": 0.051, "relaxed_positions_of_atoms_that_moved_over_0.15_angstrom": {"Al5": [3.96, 8.76, 1.09], "Al10": [5.63, 4.67, 8.4], "Al11": [4.69, 2.74, 6.32], "Al13": [6.2, 5.1, 0.91], "Al15": [5.86, 8.1, 3.92], "Al18": [10.57, 5.18, 5.91], "Al19": [3.23, 6.98, 2.92], "Al20": [4.51, 10.27, 5.85], "Al23": [8.39, 9.53, 6.32], "Al24": [3.29, 6.24, 10.4], "Al27": [5.66, 2.29, 9.74], "Al29": [8.73, 5.16, 9.34], "Al30": [6.05, 7.18, 6.39], "Al31": [8.46, 1.12, 3.18], "Al34": [6.34, 10.45, 1.69], "Al37": [7.66, 4.48, 6.42], "Al38": [0.42, 6.98, 9.77], "Al39": [7.1, 1.41, 5.4], "Al41": [8.85, 3.99, 3.57], "Al42": [8.24, 6.81, 2.42], "Al44": [0.52, 7.47, 2.36], "O45": [5.37, 1.32, 5.58], "O47": [7.58, 8.19, 3.53], "O48": [6.0, 1.6, 0.96], "O51": [1.72, 7.38, 3.67], "O52": [3.43, 5.26, 3.11], "O53": [7.89, 2.7, 6.25], "O54": [7.53, 4.63, 4.55], "O55": [8.39, 0.24, 4.77], "O57": [7.97, 3.96, 8.36], "O61": [8.27, 7.9, 0.97], "O63": [5.76, 9.03, 0.9], "O65": [10.83, 9.19, 1.67], "O67": [9.77, 9.16, 7.34], "O68": [5.18, 0.37, 2.94], "O69": [5.65, 4.03, 10.07], "O71": [7.04, 2.04, 3.63], "O72": [0.61, 9.22, 5.02], "O73": [3.07, 0.07, 4.68], "O80": [6.37, 5.55, 7.09], "O85": [3.06, 2.26, 6.85], "O86": [5.57, 8.93, 5.5], "O87": [4.43, 8.2, 2.91], "O88": [7.76, 7.88, 6.56], "O90": [8.96, 4.95, 2.08], "O92": [0.37, 6.29, 1.0], "O93": [7.36, 5.93, 10.19], "O94": [5.02, 6.59, 10.59], "O96": [2.83, 7.28, 1.22], "O98": [10.35, 4.28, 4.43], "O99": [4.79, 4.03, 5.11], "O101": [7.44, 0.29, 7.08], "O103": [9.87, 7.04, 3.13], "O104": [5.75, 4.01, 2.34], "O105": [5.57, 3.03, 7.77], "O106": [3.92, 2.0, 9.5], "O110": [9.6, 2.4, 3.06], "Au111": [9.47, 8.8, 4.17]}}, {"charge": "+1", "unpaired_electrons": 0, "carriers": "on or beside the defect", "lowest_of_the_charges_tried_at_fermi_levels": "above 0.70 eV and below 3.30 eV", "formation_energy_in_r2scan_ev": 1.76, "correction_included_in_hse06_ev": 0.58, "bonds_of_the_added_Au": "O at 2.09, O at 2.17, O at 2.35, Al at 2.57 Å", "unpaired_electrons_tried_in_either_method": [0, 2], "starts": {"HSE06": 1, "r²SCAN": 15}, "largest_force_ev_per_angstrom": 0.02, "relaxed_positions_of_atoms_that_moved_over_0.15_angstrom": {"Al4": [1.41, 0.37, 4.81], "Al19": [2.98, 6.95, 2.79], "Al23": [8.48, 9.55, 6.27], "Al42": [7.75, 7.46, 2.5], "Al44": [0.1, 7.36, 2.43], "O55": [8.32, 0.16, 4.76], "O59": [2.14, 8.06, 7.15], "O62": [2.05, 6.55, 9.16], "O65": [10.77, 9.12, 1.63], "O72": [0.99, 9.23, 5.12], "O73": [3.16, 0.33, 4.75], "O103": [9.33, 7.13, 3.09], "Au111": [9.86, 8.92, 4.19]}}, {"charge": "0", "unpaired_electrons": 1, "carriers": "on or beside the defect", "formation_energy_in_r2scan_ev": 4.16, "bonds_of_the_added_Au": "O at 2.19, O at 2.47, Al at 2.60, Al at 2.62, Al at 2.68 Å", "atoms_with_most_spin": [{"atom": "Au111", "spin": 0.37}, {"atom": "O72", "spin": 0.14, "from_the_added_atom_angstrom": 2.2, "bonds": "Al at 1.67, Al at 1.72, Au at 2.19 Å"}, {"atom": "O55", "spin": 0.11, "from_the_added_atom_angstrom": 2.5, "bonds": "Al at 1.74, Al at 1.77, Al at 1.78 Å"}], "unpaired_electrons_tried_in_either_method": [1], "starts": {"HSE06": 1, "r²SCAN": 13}, "largest_force_ev_per_angstrom": 0.035, "relaxed_positions_of_atoms_that_moved_over_0.15_angstrom": {"Al19": [2.97, 6.95, 2.81], "Al39": [7.16, 1.53, 5.39], "Al44": [0.07, 7.35, 2.48], "O51": [1.43, 7.08, 3.57], "O55": [7.99, 0.13, 4.76], "O59": [2.12, 7.99, 7.21], "O62": [2.04, 6.5, 9.21], "O65": [10.8, 9.1, 1.61], "O72": [1.28, 9.16, 5.09], "O73": [3.17, 0.44, 4.77], "O101": [7.66, 0.34, 7.15], "O103": [9.35, 7.07, 3.15], "Au111": [10.02, 9.24, 4.14]}}, {"charge": "−1", "unpaired_electrons": 0, "carriers": "on or beside the defect", "lowest_of_the_charges_tried_at_fermi_levels": "above 3.30 eV", "formation_energy_in_r2scan_ev": 6.38, "correction_included_in_hse06_ev": -0.13, "bonds_of_the_added_Au": "Al at 2.50, Al at 2.53, Al at 2.55, Al at 2.75 Å", "unpaired_electrons_tried_in_either_method": [0], "starts": {"HSE06": 1, "r²SCAN": 12}, "largest_force_ev_per_angstrom": 0.033, "relaxed_positions_of_atoms_that_moved_over_0.15_angstrom": {"Al31": [8.64, 0.75, 3.33], "Al33": [3.04, 6.46, 7.6], "Al39": [7.1, 1.57, 5.33], "Al44": [0.04, 7.34, 2.49], "O45": [5.45, 1.53, 5.79], "O51": [1.39, 7.01, 3.55], "O55": [7.79, 0.11, 4.76], "O59": [2.06, 7.93, 7.31], "O62": [2.03, 6.42, 9.25], "O65": [10.79, 9.08, 1.61], "O72": [1.87, 9.08, 5.03], "O73": [3.17, 0.67, 4.77], "O101": [7.79, 0.34, 7.17], "O103": [9.33, 7.07, 3.17], "Au111": [10.17, 9.34, 4.2]}}]}